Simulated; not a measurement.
{"formula": "Ag2InGaSe4", "space_group": "I-4", "property": "orbital make-up of the electronic states", "method": {"name": "r²SCAN+rVV10, with Löwdin's projections of the states", "program": "our DFT code", "known_error": "In our tests on 61 crystals, our DFT code and VASP agreed within 0.05 eV on a centre and 1 point on a share nine times in ten, but another choice of orbitals often changes a share by 10 to 60% of itself, and typically moves a centre by 0.1 eV, or by 0.3 for an early metal's d and 0.7 for a metal's p."}, "notes": ["Our DFT code projects the states on free atoms' orbitals, made orthogonal by Löwdin's method, and our own script averages over energy, so counts and shares are approximate.", "A shell's centre is the mean energy of the middle 80% of its filled states, over all its element's atoms, and its marks are the means around their 10% and 90% points. Its count includes its share of the bonds, so a formally empty shell has one too.", "Energies are from the valence-band top, and states are counted down to −12 eV, or −17 for In 5s, In 5p, Ga 4s, Ga 4p and Se 4p. A shell may have gaps between its marks, so its centre is a mean and needn't be a level. Weight in a distant band can pull a mark far out, and the centre too.", "The shares of the highest filled and the lowest empty state are means over any states that are degenerate with them. Those within 0.3 eV can differ, since a flatter band nearby can outweigh that state.", "These states are calculated without spin–orbit coupling, which would split In 5p and Se 4p.", "The remaining notes are on the crystal's structure and ground state.", "r²SCAN+rVV10 puts Cu's and Ag's filled d levels too high, so such a compound's gap is typically 0.6 to 1.1 eV too narrow, and can close."], "caution": "Some of these results are doubtful; see the notes after them.", "values": {"filled_shells": {"Ag 4d": {"electrons_per_atom": 9.8, "centre_eV": -3.25, "lower_mark_eV": -4.2, "upper_mark_eV": -1.4}, "In 5s": {"electrons_per_atom": 1.0, "centre_eV": -6.33, "lower_mark_eV": -12.6, "upper_mark_eV": -3.3}, "In 5p": {"electrons_per_atom": 1.6, "centre_eV": null, "lower_mark_eV": null, "upper_mark_eV": -1.6}, "Ga 4s": {"electrons_per_atom": 1.0, "centre_eV": -7.62, "lower_mark_eV": -13.6, "upper_mark_eV": -4.3}, "Ga 4p": {"electrons_per_atom": 1.7, "centre_eV": null, "lower_mark_eV": null, "upper_mark_eV": -1.8}, "Se 4p": {"electrons_per_atom": 4.6, "centre_eV": -2.9, "lower_mark_eV": -5.5, "upper_mark_eV": -0.7}}, "shares_within_0.3_eV_of_the_valence_band_top_percent": {"Se 4p": 71, "Ag 4d": 24, "In 5p": 1, "Ga 4p": 1, "the rest": 3}, "shares_within_0.3_eV_of_the_conduction_band_bottom_percent": {"Se 4p": 20, "In 5s": 16, "Ga 4s": 11, "Ag 4d": 2, "the rest": 52}, "shares_of_the_highest_filled_state_percent": {"Se 4p": 74, "Ag 4d": 23, "Ga 4p": 1, "the rest": 2}, "shares_of_the_lowest_empty_state_percent": {"In 5s": 17, "Ga 4s": 12, "Se 4p": 9, "the rest": 61}}, "structure": {"cell": {"a": 6.051, "c": 11.37}, "sites": [["Ag", "2a", 0, 0, 0], ["Ag", "2c", 0, 0.5, 0.25], ["In", "2b", 0, 0, 0.5], ["Ga", "2d", 0, 0.5, 0.75], ["Se", "8g", 0.2316, 0.2642, 0.6312]], "relaxed_in": "r²SCAN+rVV10", "starting_structure": "a calculated one from the Materials Project"}, "ground_state": {"method": "r²SCAN+rVV10", "program": "our DFT code", "energy_above_hull_meV_per_atom": 1, "magnetic_order": "none"}, "notes_on_the_results": {"notes": ["Part of In 5p lies far down, among the s bands, which pull its lower mark down to −13.1 eV, and can pull its centre too, which comes out at −5.42 eV, so neither is given as a value.", "Part of Ga 4p lies far down, among the s bands, which pull its lower mark down to −13.1 eV, and can pull its centre too, which comes out at −5.96 eV, so neither is given as a value.", "At the conduction-band bottom the band is so light that few k-points lie near it, so the shares within 0.3 eV of it may be off by 10 points.", "The rest of the states lies in shells that aren't named, such as most elements' outer s, or in no orbital, as between the atoms. At the conduction-band bottom it is so large that the named shells are a poor description. Most metals' empty p shells aren't projected on, so their neighbours' counts and shares take in part of that weight."]}, "run_times": {"this_property": ["Our DFT code, r²SCAN+rVV10 single point with density of states (8 atoms, 6×6×6 k-mesh, 11×11×11 k-mesh for the density of states): 24 s on 16 vCPUs (AMD EPYC)."]}}